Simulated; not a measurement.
{"formula": "Fe9Co7", "space_group": "Pm-3m", "property": "shifts of the vibrations at Γ with pressure", "method": {"name": "harmonic modes at Γ, from force constants by displacements in r²SCAN, in cells with 2% less and more volume, with the shape and atoms relaxed, in the same magnetic order", "program": "The DFT code, with our own scripts for the modes and their slopes", "known_error": "In our only test on a metal, Sb, the slope was nearly twice the measured one, while in 14 insulators without moments, half of 62 measured slopes, all under 10 cm⁻¹ per GPa, were met within 0.4."}, "notes": ["A Grüneisen parameter is −d ln ν/d ln V, and a slope is that times the frequency over the bulk modulus, both at zero pressure and 0 K.", "In our tests on 20 non-magnetic metals in r²SCAN, 1.5 times the k-points along each axis changed the highest line's Grüneisen parameter by 3% or less in 18, and by 10 and 14% in the other two.", "In our tests, two codes' Grüneisen parameters differed by up to 0.15 for lines above 170 cm⁻¹, and mostly by up to 0.4 for those from 90 to 150, and none under 90 was compared.", "The k-points can move a metal's low modes far: in our tests a denser mesh raised one by half in one metal, and made a large imaginary one real in another.", "The remaining notes are on the crystal's structure and ground state.", "r²SCAN can give a metal moments that are too large, or that the real one lacks, and can choose the wrong order."], "caution": "Some of these results are doubtful; see the notes after them.", "values": {"highest_mode_slope_cm-1_per_GPa": 3.3, "highest_mode_gruneisen_parameter": 2.08, "least_gruneisen_parameter_of_modes_from_50_cm-1": 0.97, "modes": [{"frequency_cm-1": 188, "symmetry": "T2u", "allowed_in": "neither Raman nor infrared", "gruneisen_parameter": 0.97, "slope_cm-1_per_GPa": 0.9, "kinetic_energy_and_motion": "Co 53%, Fe 47%"}, {"frequency_cm-1": 189, "symmetry": "T1u", "allowed_in": "infrared", "gruneisen_parameter": 1.02, "slope_cm-1_per_GPa": 0.9, "kinetic_energy_and_motion": "Fe 66%, Co 34%"}, {"frequency_cm-1": 200, "symmetry": "Eu", "allowed_in": "neither Raman nor infrared", "gruneisen_parameter": 1.65, "slope_cm-1_per_GPa": 1.6, "kinetic_energy_and_motion": "Fe 100%"}, {"frequency_cm-1": 210, "symmetry": "T1u", "allowed_in": "infrared", "gruneisen_parameter": 1.64, "slope_cm-1_per_GPa": 1.7, "kinetic_energy_and_motion": "Co 79%, Fe 21%"}, {"frequency_cm-1": 212, "symmetry": "A2u", "allowed_in": "neither Raman nor infrared", "gruneisen_parameter": 1.54, "slope_cm-1_per_GPa": 1.6, "kinetic_energy_and_motion": "Fe 100%"}, {"frequency_cm-1": 213, "symmetry": "T2u", "allowed_in": "neither Raman nor infrared", "gruneisen_parameter": 1.65, "slope_cm-1_per_GPa": 1.7, "kinetic_energy_and_motion": "Co 100%"}, {"frequency_cm-1": 217, "symmetry": "T1u", "allowed_in": "infrared", "gruneisen_parameter": 1.6, "slope_cm-1_per_GPa": 1.7, "kinetic_energy_and_motion": "Co 90%"}, {"frequency_cm-1": 217, "symmetry": "T2g", "allowed_in": "Raman", "gruneisen_parameter": 1.54, "slope_cm-1_per_GPa": 1.6, "kinetic_energy_and_motion": "Fe 100%"}, {"frequency_cm-1": 218, "symmetry": "T1g", "allowed_in": "neither Raman nor infrared", "gruneisen_parameter": 1.52, "slope_cm-1_per_GPa": 1.6, "kinetic_energy_and_motion": "Fe 100%"}, {"frequency_cm-1": 255, "symmetry": "T2g", "allowed_in": "Raman", "gruneisen_parameter": 1.91, "slope_cm-1_per_GPa": 2.4, "kinetic_energy_and_motion": "Fe 100%"}, {"frequency_cm-1": 261, "symmetry": "T1u", "allowed_in": "infrared", "gruneisen_parameter": 1.78, "slope_cm-1_per_GPa": 2.3, "kinetic_energy_and_motion": "Co 94%"}, {"frequency_cm-1": 276, "symmetry": "T1u", "allowed_in": "infrared", "gruneisen_parameter": 1.65, "slope_cm-1_per_GPa": 2.2, "kinetic_energy_and_motion": "Co 83%, Fe 17%"}, {"frequency_cm-1": 283, "symmetry": "T1u", "allowed_in": "infrared", "gruneisen_parameter": 1.74, "slope_cm-1_per_GPa": 2.4, "kinetic_energy_and_motion": "Fe 59%, Co 41%"}, {"frequency_cm-1": 299, "symmetry": "A1g", "allowed_in": "Raman", "gruneisen_parameter": 1.61, "slope_cm-1_per_GPa": 2.4, "kinetic_energy_and_motion": "Fe 100%"}, {"frequency_cm-1": 305, "symmetry": "Eg", "allowed_in": "Raman", "gruneisen_parameter": 1.54, "slope_cm-1_per_GPa": 2.3, "kinetic_energy_and_motion": "Fe 100%"}, {"frequency_cm-1": 314, "symmetry": "T2u", "allowed_in": "neither Raman nor infrared", "gruneisen_parameter": 2.11, "slope_cm-1_per_GPa": 3.3, "kinetic_energy_and_motion": "Fe 53%, Co 47%"}, {"frequency_cm-1": 319, "symmetry": "T1u", "allowed_in": "infrared", "gruneisen_parameter": 2.08, "slope_cm-1_per_GPa": 3.3, "kinetic_energy_and_motion": "Fe 67%, Co 33%"}], "bulk_modulus_GPa": 203}, "structure": {"cell": {"a": 5.677}, "sites": [["Fe", "1a", 0, 0, 0], ["Fe", "8g", 0.2504, 0.2504, 0.2504], ["Co", "1b", 0.5, 0.5, 0.5], ["Co", "3c", 0, 0.5, 0.5], ["Co", "3d", 0.5, 0, 0]], "relaxed_in": "r²SCAN", "starting_structure": "a calculated one from the Materials Project"}, "ground_state": {"method": "r²SCAN", "program": "dft", "energy_above_hull_meV_per_atom": 0, "magnetic_order": "ferromagnetic"}, "notes_on_the_results": {"notes": ["If it's really a metal, free electrons largely hide the infrared lines.", "A separate calculation of its harmonic spectrum, by frozen waves, found no imaginary mode at its own wavevectors."]}, "run_times": {"this_property": ["r²SCAN relaxation in a fixed cell, 3 runs (16 atoms, 500 k-points, spin-polarised): from 17 s to 23 s (both of those: 2 steps) on 16 vCPUs (AMD EPYC), summing to 62 s.", "r²SCAN finite-difference Γ-point phonons with their ground state, 3 runs (16 atoms, 500 k-points, spin-polarised): 6.5 to 22 min each on 16 vCPUs, summing to 43 min.", "Together these used 12 vCPU-hours."]}}